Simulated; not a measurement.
{"formula": "BaZnIn2Al", "space_group": "I-4m2", "property": "Bader charges", "method": {"name": "r²SCAN, with Bader's analysis of the density", "program": "our DFT code", "known_error": "In our tests on over 100 crystals, our DFT code's and VASP's mean charges of an element differed by 0.01 e in the median, and by about 0.3 e at most, in perchlorates, where our DFT code's match a calculation with all the electrons."}, "notes": ["A Bader charge is not an oxidation state: in a salt it's usually smaller, and in an alloy it also counts how the atoms share the space.", "Our own script averages the atoms' charges, and gives any maximum of the density on a bond between two like atoms of a non-metal or metalloid to those atoms.", "Electrons between the atoms, as in an electride, count as an atom's unless the density has a maximum there."], "structure": {"cell": {"a": 4.701, "c": 11.86}, "sites": [["Ba", "2a", 0, 0, 0], ["Zn", "2c", 0, 0.5, 0.25], ["In", "4e", 0, 0, 0.3769], ["Al", "2d", 0, 0.5, 0.75]], "relaxed_in": "r²SCAN", "starting_structure": "a calculated one from the Alexandria database"}, "values": {"mean_charges_e": {"Ba": 1.22, "Zn": -0.21, "In": -0.73, "Al": 0.46}, "mean_basin_volumes_Å3": {"Ba": 28.3, "Zn": 21.5, "In": 30.8, "Al": 19.6}}, "ground_state": {"method": "r²SCAN", "program": "our DFT code", "energy_above_hull_meV_per_atom": 44, "magnetic_order": "none"}, "run_times": {"this_property": ["Our DFT code, r²SCAN single point with Bader charges (5 atoms, 864 k-points): 24 s on 4 vCPUs (AMD EPYC)."]}}